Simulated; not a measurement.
{"formula": "Au2BiSb2", "space_group": "R-3m", "property": "electric field gradients and quadrupole couplings", "method": {"name": "r²SCAN+rVV10", "program": "dft", "known_error": "These runs use's own PAW data, which differ from the ground state's."}, "notes": ["Spin–orbit coupling is left out, which can move the gradients at and beside Au, Bi and Sb. In our tests it moved some heavy elements' by next to nothing, and Bi's in Bi₂Se₃ by over half."], "caution": "Some of these results are doubtful; see the notes after them.", "values": {"sites": {"Au": {"Vzz_1e21_V_per_m2": 21.6, "asymmetry": 0.0, "isotope": "197Au", "quadrupole_coupling_size_MHz": 286, "highest_NQR_line_MHz": 143}, "Bi": {"Vzz_1e21_V_per_m2": 38.9, "asymmetry": 0.0, "Vzz_axis": "along c", "isotope": "209Bi", "quadrupole_coupling_size_MHz": 397, "highest_NQR_line_MHz": 66.2}, "Sb": {"Vzz_1e21_V_per_m2": 12.3, "asymmetry": 0.0, "isotope": "121Sb", "quadrupole_coupling_size_MHz": 161, "highest_NQR_line_MHz": 48.4}}}, "structure": {"cell": {"a": 4.409, "c": 24.145}, "sites": [["Au", "6c", 0, 0, 0.2624], ["Bi", "3a", 0, 0, 0], ["Sb", "6c", 0, 0, 0.441]], "relaxed_in": "r²SCAN+rVV10", "starting_structure": "a calculated one from the Alexandria database"}, "ground_state": {"method": "r²SCAN+rVV10", "program": "dft", "energy_above_hull_meV_per_atom": 60, "magnetic_order": "none"}, "notes_on_the_results": {"notes": ["The gradients are for atoms at rest. Vzz is the tensor's principal value of largest size. A coupling is the size of eQVzz/h, for the isotope's tabulated quadrupole moment Q (Stone, IAEA, INDC(NDS)-0833, 2021, and for Bi arXiv:2503.19488).", "By Löwdin's projections in the DFT code, Bi's p orbital along the axis of Vzz holds 0.91 electrons, and the two across it 1.12 each on average. These counts move charge from anions to cations, so they compare only between sites with like neighbours, and to about 0.03 electron. In our tests such counts followed large changes of a gradient, but not always those of about 10%.", "The gradient at Au is less sure than the known error says. Those of linear gold(I) were 11 to 38% too small, and those of square-planar gold(III) up to 1.9 mm/s off, most of all where the measured one is near zero.", "At Au and Sb, a coarser mesh of k-points may change the gradient by up to a quarter, or by 0.04 × 10²¹ V/m² where it is small."]}, "run_times": {"this_property": ["r²SCAN+rVV10 single point with electric field gradients (5 atoms, 3,200 k-points): 2.0 min on 4 vCPUs (Intel Xeon).", "r²SCAN+rVV10 single point with electric field gradients on a coarser k-mesh as a check (5 atoms, 1,728 k-points): 30 s on 4 vCPUs (Intel Xeon).", "r²SCAN+rVV10 single point (5 atoms, 864 k-points): 19 s on 4 vCPUs (AMD EPYC).", "Together these used 11 vCPU-minutes."]}}